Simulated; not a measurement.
{"formula": "Sr2TmNbO6", "space_group": "Imm2", "property": "band gap under pressure", "method": {"name": "r²SCAN, from cells of slightly less and more volume with the shape and atoms relaxed, at 0 K", "program": "our DFT code", "known_error": "In our tests of r²SCAN on nine mostly stiff crystals without moments, the gap's dE/d ln V was on average 1.0 eV from the measured one and its dE/dP 7 meV per GPa, though a soft crystal's error per GPa can be many times that; none of those tests used our PAW files with 4f in the core."}, "notes": ["With 4f held in the core, the band edges are those of the other electrons, and the real crystal may have a 4f level between them.", "The remaining notes are on the crystal's structure and ground state.", "Tm is calculated as trivalent, with its 4f electrons held in the core, so their moment and levels are left out. Its PAW file is pslibrary's, regenerated with an added f projector that was set by agreement with VASP.", "Tm's empty 4f level may really lie below the conduction band, and narrow the gap.", "The gap in r²SCAN is usually too narrow, unless a real 4f level lies inside it."], "caution": "Some of these results are doubtful; see the notes after them.", "structure": {"cell": {"a": 5.847, "b": 8.267, "c": 5.883}, "sites": [["Sr", "4d", 0, 0.2506, 0], ["Tm", "2a", 0, 0, 0.4759], ["Nb", "2b", 0, 0.5, 0.4731], ["O", "4c", 0.2538, 0, 0.1974], ["O", "4c", 0.2684, 0, 0.7201], ["O", "4d", 0, 0.2611, 0.4546]], "relaxed_in": "r²SCAN", "starting_structure": "a calculated one from the Materials Project"}, "values": {"gap_slope_with_pressure_meV_per_GPa": 12.7, "gap_slope_with_log_volume_eV": -1.85, "least_direct_gap_slope_with_log_volume_eV": -1.85, "hydrostatic_bulk_modulus_GPa": 145}, "ground_state": {"method": "r²SCAN", "program": "our DFT code", "energy_above_hull_meV_per_atom": 53, "band_gap_eV": 3.55, "magnetic_order_without_4f_moments": "none"}, "notes_on_the_results": {"notes": ["With 2% less and more volume (steps of 0.02 in ln V), and the shape and atoms relaxed, the pressure changes by +3.07 and −2.74 GPa, which is a bulk modulus of 145 GPa. Each 1% of volume changes a by 0.29%, b by 0.29% and c by 0.42%.", "The r²SCAN gap changes by +39 meV when squeezed and by −35 meV when stretched, so dE/d ln V is −1.85 eV and dE/dP is 12.7 meV per GPa.", "The gap stays direct, so the least direct gap has nearly the same slope.", "A small strain leads to a lower energy, so the structure may be unstable, and these results are for it with its symmetry kept.", "The remaining notes are on the crystal's structure and ground state.", "The crystal's relaxation began in space group Pnn2 with 20 atoms in the primitive cell, and ended within 0.03 Å of the higher symmetry of space group Imm2.", "The crystal lies 53 meV per atom above another structure of this formula, one built by analogy with a form of Sr₂LuNbO₆, in space group P2_1/c."]}, "run_times": {"this_property": ["Our DFT code, r²SCAN relaxation in a fixed cell, 6 runs (10 atoms, 300 k-points): from 11 s (1 step) to 21 s (5 steps) on 16 vCPUs (AMD EPYC), summing to 99 s.", "Our DFT code, r²SCAN single point with band energies, 3 runs (10 atoms, 4×4×4 k-mesh, bands at 55 k-points): 15 to 17 s each on 4 vCPUs (AMD EPYC), summing to 49 s.", "Together these used 30 vCPU-minutes."]}}